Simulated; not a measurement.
{"formula": "Sr6PdAg5", "space_group": "Cmmm", "property": "relaxed structure and formation energy", "method": {"name": "r²SCAN", "program": "dft", "known_error": "On alloys and other crystals with few anions or none in our tests, it missed measured formation enthalpies by 0.05 eV per atom and volumes by 1.5% on average. Its competing phases and elements may have used any of our builds. Put on one zero, their energies agreed within 0.13 meV per atom in nine of ten, but about one magnetic run in fifty ended in another state."}, "notes": ["A learned potential took the relaxation's first steps, and DFT finished it. No distortion of lower symmetry was looked for, except any that an order of spins or orbitals brings, so the crystal may be unstable against one.", "The hull is built from a list of measured and predicted phases of these elements, in the same method. Most of those were relaxed by a learned potential and then loosely by DFT, which in a few left the potential's cell as it was.", "In our tests the cohesive energies of 22 transition metals missed by 0.4 eV per atom on average, and a compound carries its elements' errors in proportion.", "The states at the Fermi level are averaged over about 0.1 eV.", "A label such as Sr1 counts that element's sites, in the structure's order.", "The formation energy is relative to fcc Sr (ferromagnetic in r²SCAN, unlike the real metal; the moments lower that metal by about 8 meV per Sr atom), fcc Pd (ferromagnetic in r²SCAN, unlike the real metal; the moments lower that metal by about 10 meV per Pd atom) and fcc Ag.", "Our list of phases has no other structure of this formula, so none was compared."], "structure": {"cell": {"a": 5.448, "b": 16.34, "c": 7.764}, "sites": [["Sr", "4k", 0, 0, 0.242], ["Sr", "8n", 0, 0.3371, 0.2467], ["Pd", "2b", 0.5, 0, 0], ["Ag", "2c", 0.5, 0, 0.5], ["Ag", "4i", 0, 0.1704, 0], ["Ag", "4j", 0, 0.1675, 0.5]], "relaxed_in": "r²SCAN", "before_relaxation": {"source": "a calculated one from the Alexandria database", "space_group": "Cmmm", "cell": {"a": 5.514, "b": 16.393, "c": 7.858}, "sites": [["Sr", "4k", 0, 0, 0.2415], ["Sr", "8n", 0, 0.3372, 0.2463], ["Pd", "2b", 0.5, 0, 0], ["Ag", "2c", 0.5, 0, 0.5], ["Ag", "4i", 0, 0.1704, 0], ["Ag", "4j", 0, 0.1676, 0.5]]}}, "values": {"formation_energy_eV_per_atom": -0.281, "energy_above_hull_meV_per_atom": 66, "cohesive_energy_eV_per_atom": 2.72, "band_gap_eV": 0.0, "states_at_fermi_level_per_eV_per_atom": 0.72, "unenhanced_sommerfeld_coefficient_mJ_per_K2_per_mol_of_atoms": 1.69, "density_g_per_cm3": 5.63, "volume_Å3_per_atom": 28.8, "magnetic_order": "none", "dimensions_of_bonding": 3, "is_polar": false, "nearest_neighbours_Å": {"Sr–Pd": 3.28, "Sr–Ag": 3.31}, "neighbours": {"Sr1": "2 Pd at 3.31 Å, 6 Ag (2 at 3.36, 2 at 3.38 and 2 at 3.39 Å) and 5 Sr (1 at 3.76 and 4 at 3.81 Å)", "Sr2": "1 Pd at 3.28 Å, 7 Ag at 3.31 to 3.40 Å and 6 Sr at 3.81 to 3.94 Å", "Pd": "8 Sr (4 at 3.28 and 4 at 3.31 Å) [cube]", "Ag1": "8 Sr (4 at 3.31 and 4 at 3.38 Å)", "Ag2": "8 Sr (6 at 3.33 and 2 at 3.36 Å) and 2 Ag at 3.77 Å", "Ag3": "8 Sr (4 at 3.36, 2 at 3.39 and 2 at 3.40 Å)"}, "shortest_distances_of_other_pairs_Å": {"Pd–Ag": 3.88}, "lowest_mixture_of_other_formulas": [{"formula": "SrAg", "space_group": "Pnma", "share_of_atoms": 0.667, "formation_energy_eV_per_atom": -0.289, "structure_is_from": "the Materials Project"}, {"formula": "Sr2PdAg", "space_group": "P2_1/m", "share_of_atoms": 0.333, "formation_energy_eV_per_atom": -0.463, "structure_is_from": "OQMD"}], "energy_above_that_mixture_meV_per_atom": 66}, "notes_on_the_results": {"notes": ["No lower state came from starting with parallel or opposed spins."]}, "run_times": {"relaxation_and_ground_state": ["The learned potential PET-MAD, first guess at the structure, which DFT may not use (12 atoms): 16 s on 4 vCPUs (Intel Xeon).", "r²SCAN single point, 2 runs (12 atoms): 16 s (120 k-points, light settings) and 18 s (24 k-points, spin-polarised) on 4 vCPUs.", "r²SCAN single point, 9 runs (12 atoms): from 9 s to 35 s (both of those: 120 k-points, spin-polarised, light settings) on 16 vCPUs, summing to 2.5 min.", "r²SCAN relaxation (12 atoms, 144 k-points, 4 steps): 7 s on 16 vCPUs (AMD EPYC).", "r²SCAN single point with band energies (12 atoms, 144 k-points, bands at 116 k-points): 33 s on 16 vCPUs (Intel Xeon).", "Together these used 54 vCPU-minutes."]}}